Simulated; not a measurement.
{"series": "Responses to fields and strains: Hf0.5Zr0.5O2 with n Al on cation sites and n P on cation sites, in a cell of 32 formula units, stress-free", "what_changes": "the number n", "about": "These values are gathered from the members' own records, and the series may have further members that aren't given here. A pair of members is compared in the methods that have both. The methods disagree on it if two put it in opposite orders, each by more than any stated margin, and it's otherwise too close to tell if one is within that margin. Signs are counted likewise. A percentage is null where the mean size is within the margin. Agreement between methods doesn't show that they're right.", "quantities": [{"quantity": "the polar phase's mean static permittivity", "methods_and_checks": ["DFT, for one domain at 0 K, from structures that the learned potential PET-MAD proposed. Each functional has its own relaxations. Against measurements, the static permittivity of stress-free cells in r²SCAN+rVV10 had errors of −31 to +145% (8 values) in HfO2 and its alloys and −11 to +27% (6 values) in ZrO2 and its alloys."], "members": [{"member": "n = 0 (Hf16Zr16O64)", "r²SCAN+rVV10": 22.9, "r²SCAN": 23.6, "PBEsol": 24.2, "LDA": 22.7, "HSE06": 22.7}, {"member": "n = 1 (Hf15Zr15AlPO64)", "r²SCAN+rVV10": 23.8, "r²SCAN": 25.0, "PBEsol": 24.8, "LDA": 23.2, "HSE06": 24.4}, {"member": "n = 2 (Hf14Zr14Al2P2O64)", "r²SCAN+rVV10": 24.2, "r²SCAN": 26.5, "PBEsol": 25.1, "LDA": 23.2, "HSE06": 24.1}, {"member": "n = 3 (Hf13Zr13Al3P3O64)", "note": "No value in r²SCAN+rVV10. It relaxed to a structure nearer to the tetragonal phase."}], "agreement": {"margin": 0.2, "all methods": {"on_each_member's_sign": {"agree": 3, "disagree": 0}, "on_each_pair's_order": {"agree": 2, "disagree": 1}}, "r²SCAN against r²SCAN+rVV10": {"on_each_member's_sign": {"agree": 3, "disagree": 0}, "on_each_pair's_order": {"agree": 3, "disagree": 0}, "mean_difference": 1.4, "mean_absolute_difference_as_percent_of_the_mean_size": 5.9, "mean_absolute_difference_in_changes_between_members_as_percent_of_their_mean_size": 123.1}, "PBEsol against r²SCAN+rVV10": {"on_each_member's_sign": {"agree": 3, "disagree": 0}, "on_each_pair's_order": {"agree": 3, "disagree": 0}, "mean_difference": 1.07, "mean_absolute_difference_as_percent_of_the_mean_size": 4.5, "mean_absolute_difference_in_changes_between_members_as_percent_of_their_mean_size": 30.8}, "LDA against r²SCAN+rVV10": {"on_each_member's_sign": {"agree": 3, "disagree": 0}, "on_each_pair's_order": {"agree": 2, "disagree": 0, "too_close_to_tell": 1}, "mean_difference": -0.6, "mean_absolute_difference_as_percent_of_the_mean_size": 2.5, "mean_absolute_difference_in_changes_between_members_as_percent_of_their_mean_size": 61.5}, "HSE06 against r²SCAN+rVV10": {"on_each_member's_sign": {"agree": 3, "disagree": 0}, "on_each_pair's_order": {"agree": 2, "disagree": 1}, "mean_difference": 0.1, "mean_absolute_difference_as_percent_of_the_mean_size": 1.3, "mean_absolute_difference_in_changes_between_members_as_percent_of_their_mean_size": 61.5}}}, {"quantity": "the polar phase's e33, in C/m²", "methods_and_checks": ["DFT, for one domain at 0 K, from structures that the learned potential PET-MAD proposed. Each functional has its own relaxations. Signs are for an axis along the polarisation, as counted from the fluorite structure. This quantity wasn't checked against measurements in HfO2 or ZrO2."], "members": [{"member": "n = 0 (Hf16Zr16O64)", "r²SCAN+rVV10": -1.52, "r²SCAN": -1.37, "PBEsol": -1.44, "LDA": -1.61, "HSE06": -1.35}, {"member": "n = 1 (Hf15Zr15AlPO64)", "r²SCAN+rVV10": -1.44, "r²SCAN": -1.49, "PBEsol": -1.33, "LDA": -1.41, "HSE06": -1.58}, {"member": "n = 2 (Hf14Zr14Al2P2O64)", "r²SCAN+rVV10": -0.8, "r²SCAN": -1.35, "PBEsol": -0.58, "LDA": -0.79, "HSE06": -1.02}, {"member": "n = 3 (Hf13Zr13Al3P3O64)", "note": "No value in r²SCAN+rVV10. It relaxed to a structure nearer to the tetragonal phase."}], "agreement": {"margin": 0.015, "all methods": {"on_each_member's_sign": {"agree": 3, "disagree": 0}, "on_each_pair's_order": {"agree": 2, "disagree": 1}}, "r²SCAN against r²SCAN+rVV10": {"on_each_member's_sign": {"agree": 3, "disagree": 0}, "on_each_pair's_order": {"agree": 2, "disagree": 1}, "mean_difference": -0.15, "mean_absolute_difference_as_percent_of_the_mean_size": 19.9, "mean_absolute_difference_in_changes_between_members_as_percent_of_their_mean_size": 97.2}, "PBEsol against r²SCAN+rVV10": {"on_each_member's_sign": {"agree": 3, "disagree": 0}, "on_each_pair's_order": {"agree": 3, "disagree": 0}, "mean_difference": 0.137, "mean_absolute_difference_as_percent_of_the_mean_size": 10.9, "mean_absolute_difference_in_changes_between_members_as_percent_of_their_mean_size": 19.4}, "LDA against r²SCAN+rVV10": {"on_each_member's_sign": {"agree": 3, "disagree": 0}, "on_each_pair's_order": {"agree": 3, "disagree": 0}, "mean_difference": -0.0167, "mean_absolute_difference_as_percent_of_the_mean_size": 3.5, "mean_absolute_difference_in_changes_between_members_as_percent_of_their_mean_size": 16.7}, "HSE06 against r²SCAN+rVV10": {"on_each_member's_sign": {"agree": 3, "disagree": 0}, "on_each_pair's_order": {"agree": 2, "disagree": 1}, "mean_difference": -0.0633, "mean_absolute_difference_as_percent_of_the_mean_size": 14.1, "mean_absolute_difference_in_changes_between_members_as_percent_of_their_mean_size": 54.2}}}, {"quantity": "the polar phase's d33 with its plane clamped, in pm/V", "methods_and_checks": ["DFT, for one domain at 0 K, from structures that the learned potential PET-MAD proposed. Each functional has its own relaxations. Signs are for an axis along the polarisation, as counted from the fluorite structure. This quantity wasn't checked against measurements in HfO2 or ZrO2."], "members": [{"member": "n = 0 (Hf16Zr16O64)", "r²SCAN+rVV10": -3.88, "r²SCAN": -3.48, "PBEsol": -3.82, "LDA": -4.16, "HSE06": -3.32}, {"member": "n = 1 (Hf15Zr15AlPO64)", "note": "Its own record lists a doubt. The polar phase's softest strain has a modulus of 61 GPa in r²SCAN+rVV10, 47 GPa in r²SCAN, 59 GPa in PBEsol, 70 GPa in LDA and 41 GPa in HSE06, so the constants d that involve it are uncertain.", "r²SCAN+rVV10": -3.77, "r²SCAN": -4.12, "PBEsol": -3.63, "LDA": -3.63, "HSE06": -4.48}, {"member": "n = 2 (Hf14Zr14Al2P2O64)", "note": "Its own record lists a doubt. The polar phase's softest strain has a modulus of 70 GPa in r²SCAN+rVV10, 46 GPa in r²SCAN, 67 GPa in PBEsol, 75 GPa in LDA and 48 GPa in HSE06, so the constants d that involve it are uncertain.", "r²SCAN+rVV10": -2.35, "r²SCAN": -4.24, "PBEsol": -1.79, "LDA": -2.34, "HSE06": -3.06}, {"member": "n = 3 (Hf13Zr13Al3P3O64)", "note": "No value in r²SCAN+rVV10. It relaxed to a structure nearer to the tetragonal phase."}], "agreement": {"margin": 0.05, "all methods": {"on_each_member's_sign": {"agree": 3, "disagree": 0}, "on_each_pair's_order": {"agree": 0, "disagree": 3}}, "r²SCAN against r²SCAN+rVV10": {"on_each_member's_sign": {"agree": 3, "disagree": 0}, "on_each_pair's_order": {"agree": 0, "disagree": 3}, "mean_difference": -0.613, "mean_absolute_difference_as_percent_of_the_mean_size": 26.4, "mean_absolute_difference_in_changes_between_members_as_percent_of_their_mean_size": 149.7}, "PBEsol against r²SCAN+rVV10": {"on_each_member's_sign": {"agree": 3, "disagree": 0}, "on_each_pair's_order": {"agree": 3, "disagree": 0}, "mean_difference": 0.253, "mean_absolute_difference_as_percent_of_the_mean_size": 7.6, "mean_absolute_difference_in_changes_between_members_as_percent_of_their_mean_size": 32.7}, "LDA against r²SCAN+rVV10": {"on_each_member's_sign": {"agree": 3, "disagree": 0}, "on_each_pair's_order": {"agree": 3, "disagree": 0}, "mean_difference": -0.0433, "mean_absolute_difference_as_percent_of_the_mean_size": 4.3, "mean_absolute_difference_in_changes_between_members_as_percent_of_their_mean_size": 27.5}, "HSE06 against r²SCAN+rVV10": {"on_each_member's_sign": {"agree": 3, "disagree": 0}, "on_each_pair's_order": {"agree": 2, "disagree": 1}, "mean_difference": -0.287, "mean_absolute_difference_as_percent_of_the_mean_size": 19.8, "mean_absolute_difference_in_changes_between_members_as_percent_of_their_mean_size": 83.0}}}, {"quantity": "the tetragonal phase's mean static permittivity", "methods_and_checks": ["DFT, for one domain at 0 K, from structures that the learned potential PET-MAD proposed. Each functional has its own relaxations. Against measurements, the static permittivity of stress-free cells in r²SCAN+rVV10 had errors of −31 to +145% (8 values) in HfO2 and its alloys and −11 to +27% (6 values) in ZrO2 and its alloys."], "members": [{"member": "n = 0 (Hf16Zr16O64)", "r²SCAN+rVV10": 60.2, "r²SCAN": 77.3, "PBEsol": 63.4, "LDA": 46.2, "HSE06": 62.9}, {"member": "n = 1 (Hf15Zr15AlPO64)", "note": "In r²SCAN+rVV10, r²SCAN, PBEsol and HSE06 the tetragonal cell has distorted with the cell's own period, and only 57 to 67% of the Hf and Zr that could have eight bonds keep them. That can halve its permittivity. The other methods are in a less distorted form. In r²SCAN+rVV10 the tetragonal cell would deform if it were wholly free, so its permittivity is only that of a held cell. The other methods weren't tested for that.", "PBEsol": 42.4, "LDA": 44.6, "HSE06": 39.4}, {"member": "n = 2 (Hf14Zr14Al2P2O64)", "note": "In every method the tetragonal cell has distorted with the cell's own period, and only 46 to 54% of the Hf and Zr that could have eight bonds keep them. That can halve its permittivity.", "r²SCAN+rVV10": 28.3, "r²SCAN": 28.7, "PBEsol": 31.1, "LDA": 30.7, "HSE06": 28.1}, {"member": "n = 3 (Hf13Zr13Al3P3O64)", "note": "In every method the tetragonal cell has distorted with the cell's own period, and only 50 to 54% of the Hf and Zr that could have eight bonds keep them. That can halve its permittivity.", "r²SCAN+rVV10": 24.7, "r²SCAN": 25.2, "PBEsol": 26.2, "LDA": 24.7, "HSE06": 24.5}]}, {"quantity": "the monoclinic phase's mean static permittivity", "methods_and_checks": ["DFT, for one domain at 0 K, from structures that the learned potential PET-MAD proposed. Each functional has its own relaxations. Against measurements, the static permittivity of stress-free cells in r²SCAN+rVV10 had errors of −31 to +145% (8 values) in HfO2 and its alloys and −11 to +27% (6 values) in ZrO2 and its alloys."], "members": [{"member": "n = 0 (Hf16Zr16O64)", "r²SCAN+rVV10": 18.5, "r²SCAN": 18.8, "PBEsol": 19.4, "LDA": 18.5, "HSE06": 18.1}, {"member": "n = 1 (Hf15Zr15AlPO64)", "r²SCAN+rVV10": 18.5, "r²SCAN": 19.0, "PBEsol": 19.2, "LDA": 18.1, "HSE06": 18.4}, {"member": "n = 2 (Hf14Zr14Al2P2O64)", "note": "Its own record lists a doubt. Of two searches for the stress-free monoclinic phase, before any neutral vacancy was added, the less distorted cell was kept, which lay 12% of the way to another phase or variant. The other, at 28%, was 8 meV per formula unit lower in r²SCAN+rVV10.", "r²SCAN+rVV10": 17.5, "r²SCAN": 17.9, "PBEsol": 18.3, "LDA": 17.3, "HSE06": 17.4}, {"member": "n = 3 (Hf13Zr13Al3P3O64)", "r²SCAN+rVV10": 18.8, "r²SCAN": 19.5, "PBEsol": 19.3, "LDA": 18.0, "HSE06": 18.3}], "agreement": {"margin": 0.2, "all methods": {"on_each_member's_sign": {"agree": 4, "disagree": 0}, "on_each_pair's_order": {"agree": 3, "disagree": 2, "too_close_to_tell": 1}}, "r²SCAN against r²SCAN+rVV10": {"on_each_member's_sign": {"agree": 4, "disagree": 0}, "on_each_pair's_order": {"agree": 5, "disagree": 0, "too_close_to_tell": 1}, "mean_difference": 0.475, "mean_absolute_difference_as_percent_of_the_mean_size": 2.6, "mean_absolute_difference_in_changes_between_members_as_percent_of_their_mean_size": 33.3}, "PBEsol against r²SCAN+rVV10": {"on_each_member's_sign": {"agree": 4, "disagree": 0}, "on_each_pair's_order": {"agree": 3, "disagree": 0, "too_close_to_tell": 3}, "mean_difference": 0.725, "mean_absolute_difference_as_percent_of_the_mean_size": 4.0, "mean_absolute_difference_in_changes_between_members_as_percent_of_their_mean_size": 33.3}, "LDA against r²SCAN+rVV10": {"on_each_member's_sign": {"agree": 4, "disagree": 0}, "on_each_pair's_order": {"agree": 3, "disagree": 1, "too_close_to_tell": 2}, "mean_difference": -0.35, "mean_absolute_difference_as_percent_of_the_mean_size": 1.9, "mean_absolute_difference_in_changes_between_members_as_percent_of_their_mean_size": 66.7}, "HSE06 against r²SCAN+rVV10": {"on_each_member's_sign": {"agree": 4, "disagree": 0}, "on_each_pair's_order": {"agree": 3, "disagree": 0, "too_close_to_tell": 3}, "mean_difference": -0.275, "mean_absolute_difference_as_percent_of_the_mean_size": 1.5, "mean_absolute_difference_in_changes_between_members_as_percent_of_their_mean_size": 38.5}}}]}